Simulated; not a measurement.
{"formula": "NH4F·NH3", "space_group": "Pca2_1", "property": "refractive index and optical absorption", "method": {"name": "r²SCAN+rVV10 by independent particles, moved to HSE06's gap, without excitons, local fields, phonons or spin–orbit coupling", "program": "dft", "known_error": "In our tests on three crystals of molecules or rare-gas atoms the refractive index was 6 to 9% too high, partly because their relaxed cells are denser than the measured ones."}, "notes": ["The onsets rest on HSE06's gap, which is too narrow in such crystals, and leave out excitons, which lower a real edge and so take back much of that error, or reverse it. In our two tests, that gap lay 0.3 and 0.4 eV above the measured edge of absorption.", "The remaining notes are on the crystal's structure and ground state.", "In a crystal of molecules, the gap in r²SCAN+rVV10 was typically 35 to 45% narrower than by G₀W₀ in our tests."], "structure": {"cell": {"a": 8.044, "b": 5.58, "c": 7.344}, "sites": [["N", "4a", 0.1654, 0.0554, 0], ["N", "4a", 0.1627, 0.4677, 0.381], ["H", "4a", 0.0612, 0.1011, 0.076], ["H", "4a", 0.0596, 0.4112, 0.3126], ["H", "4a", 0.1259, 0.5723, 0.4874], ["H", "4a", 0.1318, 0.9568, 0.8858], ["H", "4a", 0.2269, 0.2143, 0.9565], ["H", "4a", 0.2317, 0.5733, 0.2966], ["H", "4a", 0.2477, 0.9552, 0.078], ["F", "4a", 0.1051, 0.8029, 0.6915]], "relaxed_in": "r²SCAN+rVV10", "starting_structure": "a calculated one from the Materials Project"}, "values": {"refractive_index_at_long_wavelengths": 1.41, "electronic_permittivity": 1.99, "refractive_index_at_589_nm": 1.42, "refractive_index_at_589_nm_by_polarisation": {"along a": 1.41, "along b": 1.43, "along c": 1.41}, "birefringence_at_long_wavelengths": 0.018, "birefringence_at_589_nm": 0.019, "abbe_number": 76, "onset_of_direct_absorption_at_1_per_μm_eV": 6.73, "onset_above_band_gap_eV": 0.19, "onset_of_direct_absorption_at_10_per_μm_eV": 8.16, "direct_absorption_at_589_nm_per_μm": 0, "efficiency_of_an_ideal_solar_cell_0.5_μm_thick_by_direct_absorption_percent": 0.0}, "ground_state": {"method": "r²SCAN+rVV10", "program": "dft", "energy_above_hull_meV_per_atom": 0, "magnetic_order": "none"}, "notes_on_the_results": {"notes": ["Every transition is moved up by 1.24 eV, which makes the least direct gap 6.54 eV, as in HSE06. That is also its band gap.", "The transition across r²SCAN+rVV10's least direct gap, at Γ, is weak: its Kane energy 2|p|²/m is 0.10 eV, as a mean over polarisations (0.00 along a, 0.00 along b and 0.31 along c). The first transition at that point whose mean Kane energy is 1 eV or more lies 0.16 eV higher.", "Some polarisation reaches 1 per μm at 6.71 eV, and at 7.06 eV all of them do, a spread of 0.35 eV. By axis, it is first reached at 6.76 eV along a, 6.71 eV along b and 7.06 eV along c.", "Up to 14 eV, the mean ε₂, smoothed by 0.1 eV, has peaks of 0.99 at 9.1 eV, 0.92 at 10.2 eV, 1.2 at 11.5 eV and 1.5 at 12.8 eV."]}, "run_times": {"this_property": ["HSE06 single point (40 atoms, 16 k-points): 13 s on 16 vCPUs (AMD EPYC).", "r²SCAN+rVV10 single point with independent-particle optics (40 atoms, 48 k-points, 24-point k-mesh for the optics, 136 bands, k·p interpolation between the k-points): 24 s on 16 vCPUs (AMD EPYC).", "r²SCAN+rVV10 single point with independent-particle optics (40 atoms, 48 k-points, 1 k-point for the optics, 61 empty bands): 14 s on 16 vCPUs (AMD EPYC).", "Together these used 14 vCPU-minutes."]}}